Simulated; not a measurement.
{"material": "amorphous As₃₀Sb₁₅Ga₅Se₅₀", "nominal_atomic_percent": {"As": 30.0, "Ga": 5.0, "Sb": 15.0, "Se": 50.0}, "how_its_cells_were_made": "A learned potential (a NEP) cooled 6 melts of about 100 atoms (starting temperature 1200 K) at 0.7 K/ps, under 0.3 GPa, and another, PET-MAD, annealed them. VASP, in r²SCAN+rVV10 without spin, then relaxed each glass's atoms and volume at 0 K. The melts were cooled under a load, which was chosen to bring six trial glasses near their measured densities. So fast a quench leaves more disorder than a real glass has, and the composition may really crystallise or unmix.", "cell": "Number 1 of 6. One cell's values scatter about the glass's.", "atoms_in_the_cell": {"As": 30, "Ga": 5, "Sb": 15, "Se": 50}, "structure": {"method": "A learned potential's quench, last relaxed in r²SCAN+rVV10 by our DFT code.", "cubic_cell_side_angstrom": 14.246, "positions_angstrom": {"As": [[6.86, 10.63, 11.42], [0.24, 0.21, 10.56], [10.34, 9.56, 10.46], [11.07, 7.85, 13.95], [2.64, 6.68, 13.01], [8.63, 8.05, 13.46], [7.69, 12.89, 10.68], [1.11, 7.46, 3.56], [7.75, 5.41, 0.8], [4.32, 1.76, 11.65], [1.64, 11.62, 2.83], [2.25, 2.25, 3.21], [2.3, 13.22, 9.81], [9.15, 3.26, 0.73], [11.24, 13.84, 8.42], [8.86, 7.71, 9.66], [0.47, 3.92, 11.98], [8.32, 11.62, 2.29], [13.59, 0.38, 1.2], [13.95, 13.77, 8.21], [13.28, 12.47, 5.34], [7.8, 1.86, 7.86], [4.31, 13.51, 11.27], [0.89, 0.54, 4.38], [1.35, 11.12, 11.21], [8.02, 3.48, 6.01], [5.77, 2.67, 9.05], [5.81, 11.75, 2.59], [9.02, 10.24, 12.42], [0.98, 2.28, 1.01]], "Ga": [[5.37, 1.2, 4.86], [11.64, 5.07, 1.91], [3.65, 10.09, 14.17], [4.38, 6.41, 2.04], [0.88, 6.07, 1.56]], "Sb": [[11.37, 14.13, 4.3], [5.49, 2.75, 1.16], [5.73, 4.87, 6.27], [3.34, 12.67, 5.95], [1.41, 9.84, 7.19], [0.18, 6.89, 8.8], [7.34, 10.31, 6.96], [5.89, 9.05, 3.18], [10.6, 13.54, 13.35], [13.55, 11.31, 13.46], [12.96, 3.32, 8.64], [13.59, 5.96, 4.98], [10.55, 9.95, 4.82], [9.35, 3.33, 9.48], [1.0, 1.45, 6.91]], "Se": [[6.13, 4.58, 13.56], [12.77, 4.71, 10.83], [9.12, 12.24, 8.98], [8.46, 9.22, 2.39], [3.13, 10.45, 4.34], [2.53, 7.68, 7.95], [5.81, 13.27, 5.82], [11.98, 8.36, 11.75], [0.72, 4.7, 7.59], [7.66, 1.36, 0.79], [12.07, 12.39, 11.53], [0.35, 7.02, 13.63], [6.82, 9.07, 9.48], [2.95, 5.01, 0.66], [12.05, 1.42, 13.9], [10.86, 1.29, 10.17], [13.94, 4.03, 2.19], [11.18, 5.45, 13.85], [13.71, 10.82, 3.61], [0.0, 10.22, 9.53], [4.11, 2.83, 6.13], [3.57, 11.08, 7.99], [0.84, 13.4, 14.01], [13.07, 7.86, 6.71], [4.04, 1.15, 13.96], [2.32, 5.26, 11.11], [10.17, 3.46, 2.87], [10.86, 4.63, 7.8], [5.13, 8.22, 0.55], [6.66, 2.18, 11.25], [7.48, 2.04, 4.2], [3.19, 0.56, 8.09], [6.54, 5.65, 2.89], [8.31, 6.53, 11.62], [5.59, 8.76, 5.94], [11.58, 11.96, 0.92], [3.11, 9.63, 11.78], [1.33, 2.34, 10.31], [3.95, 0.54, 2.96], [6.03, 5.09, 8.84], [1.58, 9.88, 1.16], [12.04, 7.08, 3.13], [13.12, 1.84, 4.56], [5.36, 11.77, 0.22], [3.31, 6.66, 4.15], [11.85, 11.18, 6.77], [10.37, 0.78, 6.53], [9.24, 8.56, 6.51], [8.9, 12.01, 4.64], [5.72, 13.35, 9.35]]}}, "density": {"method": "The volume that VASP's r²SCAN+rVV10 gave after the learned potential's quench.", "known_error": "It was about 4% under the measured density in 32 chalcogenide glasses and films.", "g_per_cm3": 4.81}, "thermal_conductivity": {"method": "Calculated by the harmonic theory of Allen and Feldman, in r²SCAN+rVV10 without spin, by our plane-wave PAW DFT code. That relaxed the cell's atoms again at its volume, to 0.003 eV/Å, and found its force constants by perturbation theory, at 420 eV and Γ. They were interpolated to 4×4×4 wavevectors. The long-ranged forces of the Born charges are left out in this cell, where the filled and empty levels at that k-point, which may be a defect's, lie within 0.5 eV, and the levels there are smeared by 0.05 eV. A mode's diffusivity sums its couplings to the others by the heat flux, and we gave that sum's delta function a Gaussian's standard deviation of 0.38 meV, which is four spacings of the lower half of the modes. The modes have Bose–Einstein statistics, and the structure is frozen at every temperature. Anharmonicity, the long free paths of sound waves, any electrons' heat and a film's interfaces are left out.", "known_error": "It usually reads low, and it failed its check on changes. For about 35 chalcogenide glasses and films at room temperature, it gave a median of about 0.75 of the measured value, and 0.6 to 1.15 for eight in ten. Most bulk selenides read about 0.7, as did Ge₂Sb₂Te₅, the best-measured film, while one laboratory's films and two Te-rich glasses mostly read high. It followed the changes among bulk Ge–Ga–Se glasses, but among like tellurides it did worse than assuming none. Other temperatures are unchecked, and many such glasses soften or crystallise below 600 K.", "at_300_k_w_per_m_k": 0.146, "along_x_y_and_z_at_300_k_w_per_m_k": [0.151, 0.142, 0.146], "by_temperature_w_per_m_k": {"100 K": 0.133, "150 K": 0.141, "200 K": 0.144, "250 K": 0.145, "300 K": 0.146, "400 K": 0.147, "500 K": 0.148, "600 K": 0.148}}, "run_times": ["r²SCAN+rVV10 relaxation, perturbation theory and Allen–Feldman sums in our DFT code (100 atoms): 3,411 s on 16 vCPUs (AMD EPYC)."]}